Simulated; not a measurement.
{"formula": "Co2VGa", "space_group": "Fm-3m", "property": "an error bar on a formation energy", "method": {"name": "BEEF-vdW's ensemble, starting from the crystal as relaxed in r²SCAN", "program": "VASP 6.6.1", "settings": {"compare": "elements"}, "run_in": "BEEF-vdW", "as_run": ["Energies in BEEF-vdW, by VASP. Each spread is one standard deviation over its ensemble of functionals, with the structures and densities held.", "The crystal was relaxed again in BEEF-vdW, from its ground state's magnetic order, and its volume grew by 3.5%."], "by_quantity": ["formation energy: BEEF-vdW, with its ensemble's spread"], "in_general": "The crystal, its elements and competing phases are relaxed in BEEF-vdW, which has an ensemble of variants (Wellendorff et al., 2012). All variants are GGAs with the same dispersion, so their spread misses shared errors. Of our 124 nonmagnetic compounds, 65% had a measured enthalpy within one spread. BEEF-vdW's formation enthalpies averaged 0.18 eV per atom too shallow for insulators, 0.12 for carbides, nitrides and borides, and about right for intermetallics. VASP gives the energies, their parts, forces and stresses, and ASE makes the ensemble's members from the parts. Our own scripts step the structures to their minima, take differences between phases, and work out the members' spread and shares."}, "notes": ["Energies in BEEF-vdW, by VASP. Each spread is one standard deviation over its ensemble of functionals, with the structures and densities held.", "It wasn't set against any competing phase.", "All the ensemble's functionals are GGAs, so its spread leaves out what a U or exact exchange would do to d or f electrons with moments. Our 124 test compounds had no moments."], "structure": {"cell": {"a": 5.718}, "sites": [["Co", "8c", 0.25, 0.25, 0.25], ["V", "4a", 0, 0, 0], ["Ga", "4b", 0.5, 0.5, 0.5]], "relaxed_in": "r²SCAN", "starting_structure": "a measured one from the Crystallography Open Database"}, "values": {"formation_energy_in_BEEF-vdW_in_eV_per_atom": -0.274, "spread_of_the_formation_energy_over_BEEF-vdW's_ensemble_in_eV_per_atom": 0.06}, "notes_on_the_results": {"notes": ["The crystal was relaxed again in BEEF-vdW, from its ground state's magnetic order, and its volume grew by 3.5%.", "Formation energy: −0.274 eV per atom, with a spread of 0.060, from ferromagnetic hcp Co (space group P6_3/mmc), bcc V (space group Im-3m) and α-Ga (space group Cmce)."], "on_the_method": {"uncertainty_of_the_calculation": {"formation energy": "0.06 eV per atom"}}}, "run_times": {"this_calculation": ["VASP, BEEF-vdW single point (4 atoms, 5×5×5 k-mesh, spin-polarised, light settings): 17 s on 16 vCPUs (Intel Xeon).", "The learned potential PET-OMat, finite-difference Hessian to precondition DFT's relaxation, 2 runs (4 atoms): 9 to 11 s each on 4 vCPUs (AMD EPYC).", "VASP, BEEF-vdW relaxation, 2 runs (4 atoms, spin-polarised, 3 steps): 2.1 min (432 k-points) and 4.3 min (13×13×13 k-mesh) on 16 vCPUs (AMD EPYC).", "VASP, BEEF-vdW single point with its error ensemble, 4 runs: from 22 s (1 atom, 20×20×20 k-mesh) to 2.6 min (4 atoms, 1,440 k-points) on 16 vCPUs, summing to 5.2 min.", "Together these used 3.2 vCPU-hours."]}}